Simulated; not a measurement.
{"formula": "RbMnBr2Cl", "space_group": "R-3m", "property": "orbital make-up of the electronic states", "method": {"name": "r²SCAN+U+rVV10 (U = 1.7 eV on Mn), with Löwdin's projections of the states", "program": "our DFT code", "known_error": "In our tests on eleven compounds of Cr to Ni, VASP's U, which acts on other orbitals than our DFT code's, gave the d states 1 to 9 points more of the valence edge, in one made the lowest empty state another band's, and moved the d states' centre up by up to 0.4 eV and the anion's p down by up to 0.6 in the five where those were compared, while another choice of orbitals often changes a share by 10 to 60% of itself."}, "notes": ["Our DFT code projects the states on free atoms' orbitals, made orthogonal by Löwdin's method, and our own script averages over energy, so counts and shares are approximate.", "A shell's centre is the mean energy of the middle 80% of its filled states, over all its element's atoms, and its marks are the means around their 10% and 90% points. Its count includes its share of the bonds, so a formally empty shell has one too.", "Energies are from the valence-band top, and states are counted down to −12 eV, or −17 for Rb 4p, Br 4p and Cl 3p. A shell may have gaps between its marks, so its centre is a mean and needn't be a level. Weight in a distant band can pull a mark far out, and the centre too.", "The U lowers the filled states of the shell that it acts on and raises the empty ones, so these figures depend on its size.", "The shares of the highest filled and the lowest empty state are means over any states that are degenerate with them. Those within 0.3 eV can differ, since a flatter band nearby can outweigh that state.", "The rest of the states lies in shells that aren't named, such as most elements' outer s, or in no orbital, as between the atoms. At the lowest empty state it is so large that the named shells are a poor description. Most metals' empty p shells aren't projected on, so their neighbours' counts and shares take in part of that weight.", "These states are calculated without spin–orbit coupling, which would split Br 4p and Rb 4p.", "The remaining notes are on the crystal's structure and ground state.", "In our tests on five chlorides and bromides, the gap in r²SCAN with a U was up to 1.5 eV too narrow.", "r²SCAN+U+rVV10 can choose the wrong magnetic order, or give one to a crystal that really has none."], "structure": {"cell": {"a": 7.337, "c": 27.876}, "sites": [["Rb", "3a", 0, 0, 0], ["Rb", "6c", 0, 0, 0.2254], ["Mn", "3b", 0, 0, 0.5], ["Mn", "6c", 0, 0, 0.3826], ["Br", "18h", 0.1672, 0.8328, 0.558], ["Cl", "9e", 0.5, 0, 0]], "relaxed_in": "r²SCAN+U+rVV10 (U = 1.7 eV on Mn)", "starting_structure": "a calculated one, made by putting other elements into a structure from the Materials Project or the Crystallography Open Database and relaxing it with the learned potential PET-OMat"}, "values": {"filled_shells": {"Rb 4p": {"electrons_per_atom": 6.0, "centre_eV": -9.92, "lower_mark_eV": -10.0, "upper_mark_eV": -9.8}, "Mn 3d": {"electrons_per_atom": 5.2, "centre_eV": -3.23, "lower_mark_eV": -4.3, "upper_mark_eV": -1.1}, "Br 4p": {"electrons_per_atom": 5.6, "centre_eV": -1.97, "lower_mark_eV": -3.8, "upper_mark_eV": -0.6}, "Cl 3p": {"electrons_per_atom": 5.7, "centre_eV": -2.65, "lower_mark_eV": -4.5, "upper_mark_eV": -1.4}}, "shares_within_0.3_eV_of_the_valence_band_top_percent": {"Br 4p": 74, "Mn 3d": 23, "Cl 3p": 2, "the rest": 1}, "shares_within_0.3_eV_of_the_conduction_band_bottom_percent": {"Mn 3d": 88, "Br 4p": 2, "Cl 3p": 1, "the rest": 9}, "shares_of_the_highest_filled_state_percent": {"Br 4p": 76, "Mn 3d": 22, "Cl 3p": 1, "the rest": 1}, "shares_of_the_lowest_empty_state_percent": {"Mn 3d": 48, "Br 4p": 7, "Cl 3p": 1, "the rest": 44}}, "ground_state": {"method": "r²SCAN+U+rVV10", "program": "our DFT code", "energy_above_hull_meV_per_atom": 7, "magnetic_order": "antiferromagnetic"}, "notes_on_the_results": {"notes": ["The highest energy at which Rb 4p holds most of the states is −9.83 eV, and the next band begins 4.70 eV above that."]}, "run_times": {"this_property": ["Our DFT code, r²SCAN+U+rVV10 single point with density of states (30 atoms, 4×4×4 k-mesh, 9×9×9 k-mesh for the density of states, spin-polarised): 3.1 min on 16 vCPUs (Intel Xeon)."]}}